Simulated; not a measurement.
{"formula": "BaSrFe4O8", "space_group": "P-31m", "property": "orbital make-up of the electronic states", "method": {"name": "r²SCAN+U (U = 2.5 eV on Fe), with Löwdin's projections of the states", "program": "our DFT code", "known_error": "In our tests on eleven compounds of Cr to Ni, VASP's U, which acts on other orbitals than our DFT code's, gave the d states 1 to 9 points more of the valence edge, in one made the lowest empty state another band's, and moved the d states' centre up by up to 0.4 eV and the anion's p down by up to 0.6 in the five where those were compared, while another choice of orbitals often changes a share by 10 to 60% of itself."}, "notes": ["Our DFT code projects the states on free atoms' orbitals, made orthogonal by Löwdin's method, and our own script averages over energy, so counts and shares are approximate.", "A shell's centre is the mean energy of the middle 80% of its filled states, over all its element's atoms, and its marks are the means around their 10% and 90% points. Its count includes its share of the bonds, so a formally empty shell has one too.", "What a shell has below the lowest energy that is counted, as in the 2s bands of N, O and F, is left out, so its count can be short.", "Energies are from the valence-band top, and states are counted down to −12 eV, or −17 for Ba 5p. A shell may have gaps between its marks, so its centre is a mean and needn't be a level. Weight in a distant band can pull a mark far out, and the centre too.", "The U lowers the filled states of the shell that it acts on and raises the empty ones, so these figures depend on its size.", "The shares of the highest filled and the lowest empty state are means over any states that are degenerate with them. Those within 0.3 eV can differ, since a flatter band nearby can outweigh that state.", "The rest of the states lies in shells that aren't named, such as most elements' outer s, or in no orbital, as between the atoms. Most metals' empty p shells aren't projected on, so their neighbours' counts and shares take in part of that weight.", "The empty d shells of Ba and Sr are projected on for the shares, and not for the counts.", "The d shells of Ba and Sr are wide enough to take in part of the neighbours' states, so their weight in the filled states can be too high.", "These states are calculated without spin–orbit coupling, which would split Ba 5p.", "The remaining notes are on the crystal's structure and ground state.", "In our tests on oxides, the gap in r²SCAN with a U missed measured ones by 0.5 eV on average, and was about as often too wide as too narrow.", "r²SCAN+U can choose the wrong magnetic order, or give one to a crystal that really has none."], "caution": "The crystal's structure or ground state is in some doubt; see the notes after the results.", "structure": {"cell": {"a": 5.457, "c": 8.085}, "sites": [["Ba", "1a", 0, 0, 0], ["Sr", "1b", 0, 0, 0.5], ["Fe", "4h", "1/3", "2/3", 0.2283], ["O", "2c", "1/3", "2/3", 0], ["O", "6k", 0.3389, 0, 0.2901]], "relaxed_in": "r²SCAN+U (U = 2.5 eV on Fe)", "starting_structure": "a measured one from the Crystallography Open Database"}, "values": {"filled_shells": {"Ba 5p": {"electrons_per_atom": 5.9, "centre_eV": -11.08, "lower_mark_eV": -11.1, "upper_mark_eV": -11.0}, "Fe 3d": {"electrons_per_atom": 5.8, "centre_eV": -4.5, "lower_mark_eV": -5.8, "upper_mark_eV": -0.7}, "O 2p": {"electrons_per_atom": 5.2, "centre_eV": -2.06, "lower_mark_eV": -4.9, "upper_mark_eV": -0.3}}, "shares_within_0.3_eV_of_the_valence_band_top_percent": {"O 2p": 77, "Fe 3d": 19, "Sr 4d": 1, "Ba 5d": 1, "the rest": 3}, "shares_within_0.3_eV_of_the_conduction_band_bottom_percent": {"Fe 3d": 82, "O 2p": 13, "Ba 5d": 1, "Sr 4d": 1, "the rest": 2}, "shares_of_the_highest_filled_state_percent": {"O 2p": 80, "Fe 3d": 17, "the rest": 3}, "shares_of_the_lowest_empty_state_percent": {"Fe 3d": 86, "O 2p": 10, "Sr 4d": 2, "the rest": 2}}, "ground_state": {"method": "r²SCAN+U", "program": "our DFT code", "energy_above_hull_meV_per_atom": 0, "magnetic_order": "antiferromagnetic"}, "notes_on_the_results": {"notes": ["The highest energy at which Ba 5p holds most of the states is −11.00 eV, and the next band begins 5.00 eV above that.", "The remaining notes are on the crystal's structure and ground state.", "Learned potentials relaxed some other structures of this formula and put them higher, and DFT didn't calculate them, so one may still be lower."]}, "run_times": {"this_property": ["Our DFT code, r²SCAN+U single point with density of states, 2 runs (14 atoms, 108 k-points, 1,008-point k-mesh for the density of states, spin-polarised): 20 to 68 s each on 16 vCPUs (AMD EPYC).", "Of these, the runs added for the analysis of the shells used 5.3 vCPU-minutes.", "Of these, the runs added for the analysis of the band edges used 18 vCPU-minutes."]}}